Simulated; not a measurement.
{"formula": "PtRhTe3", "space_group": "R-3m", "property": "orbital make-up of the electronic states", "method": {"name": "r²SCAN+rVV10, with Löwdin's projections of the states", "program": "our DFT code", "known_error": "In our tests on 61 crystals, our DFT code and VASP agreed within 0.05 eV on a centre and 1 point on a share nine times in ten, but another choice of orbitals often changes a share by 10 to 60% of itself, and typically moves a centre by 0.1 eV, or by 0.3 for an early metal's d and 0.7 for a metal's p."}, "notes": ["Our DFT code projects the states on free atoms' orbitals, made orthogonal by Löwdin's method, and our own script averages over energy, so counts and shares are approximate.", "A shell's centre is the mean energy of the middle 80% of its filled states, over all its element's atoms, and its marks are the means around their 10% and 90% points. Its count includes its share of the bonds, so a formally empty shell has one too.", "Energies are from the Fermi level, and states are counted down to −12 eV, or −17 for Te 5s and Te 5p. A shell may have gaps between its marks, so its centre is a mean and needn't be a level. Weight in a distant band can pull a mark far out, and the centre too.", "Densities of states are of both spins, and are converged to about 5%, except beside narrow peaks and in dips. Those at the Fermi level are averaged over about 0.1 eV, so beside a steep edge they take in its tail.", "The rest of the states lies in shells that aren't named, such as most elements' outer s, or in no orbital, as between the atoms. Most metals' empty p shells aren't projected on, so their neighbours' counts and shares take in part of that weight.", "These states are calculated without spin–orbit coupling, which would split Pt 5d and Te 5p."], "structure": {"cell": {"a": 3.945, "c": 52.447}, "sites": [["Pt", "6c", 0, 0, 0.1526], ["Rh", "6c", 0, 0, 0.0511], ["Te", "6c", 0, 0, 0.2566], ["Te", "6c", 0, 0, 0.3583], ["Te", "6c", 0, 0, 0.462]], "relaxed_in": "r²SCAN+rVV10", "starting_structure": "a calculated one, made by putting other elements into a structure from the Materials Project or the Crystallography Open Database and relaxing it with the learned potential PET-OMat"}, "values": {"filled_shells": {"Pt 5d": {"electrons_per_atom": 8.9, "centre_eV": -3.47, "lower_mark_eV": -5.6, "upper_mark_eV": -1.6}, "Rh 4d": {"electrons_per_atom": 8.4, "centre_eV": -2.59, "lower_mark_eV": -4.7, "upper_mark_eV": -1.0}, "Te 5s": {"electrons_per_atom": 1.8, "centre_eV": -11.58, "lower_mark_eV": -12.7, "upper_mark_eV": -6.8}, "Te 5p": {"electrons_per_atom": 4.0, "centre_eV": -3.37, "lower_mark_eV": -5.9, "upper_mark_eV": -0.6}}, "states_at_the_fermi_level_per_eV_per_atom": 0.51, "mean_states_per_eV_per_atom_in_ranges_from_the_fermi_level": {"−1.5 to 0 eV": 0.73, "−0.3 to 0 eV": 0.56, "0 to 0.3 eV": 0.45, "0 to 1.5 eV": 0.31}, "shares_at_the_fermi_level_percent": {"Te 5p": 68, "Rh 4d": 15, "Pt 5d": 9, "Te 5s": 2, "the rest": 6}, "states_at_the_fermi_level_per_eV_per_atom_of_its_element": {"Pt 5d": 0.23, "Rh 4d": 0.39, "Te 5s": 0.019, "Te 5p": 0.58}}, "ground_state": {"method": "r²SCAN+rVV10", "program": "our DFT code", "energy_above_hull_meV_per_atom": 30, "magnetic_order": "none"}, "notes_on_the_results": {"notes": ["Within 1.5 eV of the Fermi level the density of states, per eV and atom and averaged over about 0.1 eV, is highest (1.08) at the lower end of that range. Within 1.5 eV of the Fermi level it is lowest (0.20) at +0.95 eV."]}, "run_times": {"this_property": ["Our DFT code, r²SCAN+rVV10 single point with density of states (10 atoms, 10×10×10 k-mesh, 19×19×19 k-mesh for the density of states): 78 s on 16 vCPUs (AMD EPYC)."]}}